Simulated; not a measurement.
{"formula": "Ag3IrCl7", "space_group": "Cm", "property": "Mössbauer parameters", "of": {"nucleus": "193Ir"}, "method": {"name": "r²SCAN+rVV10", "program": "dft", "known_error": "These runs use's own PAW data, which differ from the ground state's."}, "notes": ["Spin–orbit coupling is left out, which can move the gradients at and beside Ir. In our tests it moved some heavy elements' by next to nothing, and Bi's in Bi₂Se₃ by over half."], "caution": "The crystal's structure or ground state is in some doubt; see the notes after the results.", "structure": {"cell": {"a": 10.522, "b": 7.758, "c": 6.966, "beta": 117.25}, "sites": [["Ag", "2a", 0, 0, 0], ["Ag", "4b", -0.0314, 0.3144, 0.5404], ["Ir", "2a", 0.4668, 0, 0.0387], ["Cl", "2a", 0.0014, 0, 0.6047], ["Cl", "2a", 0.2995, 0, 0.1749], ["Cl", "2a", 0.6378, 0, 0.9133], ["Cl", "4b", 0.0888, 0.2838, 0.2876], ["Cl", "4b", 0.3426, 0.2108, 0.7874]], "relaxed_in": "r²SCAN+rVV10", "starting_structure": "a calculated one from the Alexandria database"}, "values": {"sites": {"Ir": {"isomer_shift_mm_per_s": -1.5, "quadrupole_splitting_mm_per_s": -2.31, "Vzz_1e21_V_per_m2": -13.7, "asymmetry": 0.75, "Vzz_axis": "at 45° to its shortest bond (to Cl)"}}}, "ground_state": {"method": "r²SCAN+rVV10", "program": "dft", "energy_above_hull_meV_per_atom": 49, "magnetic_order": "none"}, "notes_on_the_results": {"notes": ["The parameters are for atoms at rest. Velocities are for the γ ray of 73 keV. The splitting has the sign of eQVzz, for the ground level's tabulated quadrupole moment Q of +751 mb (Stone, IAEA, INDC(NDS)-0833, 2021).", "By Löwdin's projections in the DFT code, Ir's d orbitals hold 7.57 electrons, and dxy + dx²−y² − (dxz + dyz)/2 − dz² is −0.16, with z along the axis of Vzz. These counts move charge from anions to cations, so they compare only between sites with like neighbours, and to about 0.03 electron. A positive imbalance makes Vzz more positive, but uneven p orbitals, which aren't counted, often outweigh it.", "The isomer shift is against Ir metal, from the density at the nucleus by a straight line that is fitted to the measured shifts of 7 sites. So few sites make the known error itself unsure, and five of them are complex ions, which we calculated in salts of our own choice.", "The remaining notes are on the crystal's structure and ground state.", "The crystal's relaxation moved far from the starting structure.", "The ground state's Fermi level lies about 0.4 eV below a gap of about 1.9 eV, with 1 hole between them for every 11 atoms.", "In our runs, under 1% of the halogen-rich crystals that began from a measured structure were metals without moments. So the real crystal may distort, split its valences or take moments, and have a gap, though HSE06 seldom opened one in such a metal's own structure."]}, "run_times": {"this_property": ["r²SCAN+rVV10 single point with electric field gradients (11 atoms, 756 k-points): 3.0 min on 4 vCPUs (Intel Xeon).", "r²SCAN+rVV10 single point with electric field gradients on a coarser k-mesh as a check (11 atoms, 384 k-points): 59 s on 4 vCPUs (Intel Xeon).", "r²SCAN+rVV10 single point (11 atoms, 384 k-points): 51 s on 16 vCPUs (Intel Xeon).", "Together these used 30 vCPU-minutes."]}}